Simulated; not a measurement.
{"formula": "ZrCuZn2", "space_group": "Cmcm", "property": "orbital make-up of the electronic states", "method": {"name": "r²SCAN, with Löwdin's projections of the states", "program": "our DFT code", "known_error": "In our tests on 61 crystals, our DFT code and VASP agreed within 0.05 eV on a centre and 1 point on a share nine times in ten, but another choice of orbitals often changes a share by 10 to 60% of itself, and typically moves a centre by 0.1 eV, or by 0.3 for an early metal's d and 0.7 for a metal's p."}, "notes": ["Our DFT code projects the states on free atoms' orbitals, made orthogonal by Löwdin's method, and our own script averages over energy, so counts and shares are approximate.", "A shell's centre is the mean energy of the middle 80% of its filled states, over all its element's atoms, and its marks are the means around their 10% and 90% points. Its count includes its share of the bonds, so a formally empty shell has one too.", "In our tests against measurement (in arXiv:1505.05245 and arXiv:2007.11150), r²SCAN put the d states of Zn and Cd 1.6 to 3.2 eV too high.", "Energies are from the Fermi level, and states are counted down to −12 eV, or −17 for Zr 4d and Zn 3d. A shell may have gaps between its marks, so its centre is a mean and needn't be a level. Weight in a distant band can pull a mark far out, and the centre too.", "Densities of states are of both spins, and are converged to about 5%, except beside narrow peaks and in dips. Those at the Fermi level are averaged over about 0.1 eV, so beside a steep edge they take in its tail.", "The rest of the states lies in shells that aren't named, such as most elements' outer s, or in no orbital, as between the atoms. Most metals' empty p shells aren't projected on, so their neighbours' counts and shares take in part of that weight."], "structure": {"cell": {"a": 4.133, "b": 9.41, "c": 6.333}, "sites": [["Zr", "4c", 0, 0.0818, 0.25], ["Cu", "4c", 0, 0.793, 0.25], ["Zn", "8f", 0, 0.3711, 0.0536]], "relaxed_in": "r²SCAN", "starting_structure": "a calculated one from the Alexandria database"}, "values": {"filled_shells": {"Zr 4d": {"electrons_per_atom": 3.5, "centre_eV": -1.85, "lower_mark_eV": -5.6, "upper_mark_eV": -0.2}, "Cu 3d": {"electrons_per_atom": 9.7, "centre_eV": -3.36, "lower_mark_eV": -4.1, "upper_mark_eV": -2.6}, "Zn 3d": {"electrons_per_atom": 9.9, "centre_eV": -7.3, "lower_mark_eV": -7.7, "upper_mark_eV": -6.8}}, "states_at_the_fermi_level_per_eV_per_atom": 0.49, "mean_states_per_eV_per_atom_in_ranges_from_the_fermi_level": {"−1.5 to 0 eV": 0.6, "−0.3 to 0 eV": 0.67, "0 to 0.3 eV": 0.39, "0 to 1.5 eV": 0.41}, "shares_at_the_fermi_level_percent": {"Zr 4d": 60, "Cu 3d": 5, "Zn 3d": 1, "the rest": 34}, "states_at_the_fermi_level_per_eV_per_atom_of_its_element": {"Zr 4d": 1.16, "Cu 3d": 0.096, "Zn 3d": 0.014}}, "ground_state": {"method": "r²SCAN", "program": "our DFT code", "energy_above_hull_meV_per_atom": 22, "magnetic_order": "none"}, "notes_on_the_results": {"notes": ["Within 1.5 eV of the Fermi level the density of states, per eV and atom and averaged over about 0.1 eV, is highest (0.87) at −0.30 eV. It stays above half of that from −1.33 to +0.08 eV. Within 1.5 eV of the Fermi level it is lowest (0.29) at +0.35 eV."]}, "run_times": {"this_property": ["Our DFT code, r²SCAN single point with density of states (8 atoms, 486 k-points, 3,179-point k-mesh for the density of states): 22 s on 16 vCPUs (AMD EPYC)."]}}